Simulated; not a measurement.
{"formula": "Ru5GeSi4", "space_group": "P4/mmm", "property": "Mössbauer parameters", "of": {"nucleus": "99Ru"}, "method": {"name": "r²SCAN", "program": "dft", "known_error": "In our tests its isomer shifts missed 11 measured ones by 0.06 mm/s on average, of a range of 1.9."}, "notes": ["The parameters are for atoms at rest. Velocities are for the γ ray of 89.4 keV. The coupling is eQVzz, for the excited level's tabulated quadrupole moment Q of +231 mb (Stone, IAEA, INDC(NDS)-0833, 2021). A site's number counts its element's sites in the structure's order.", "The isomer shift is against Ru metal, from the density at the nucleus by a straight line that is fitted to the measured shifts of 11 sites. Four of those are complex ions, which we calculated in salts of our own choice. We haven't compared this nucleus's calculated couplings with measured ones."], "values": {"sites": {"Ru1": {"isomer_shift_mm_per_s": -0.46, "quadrupole_coupling_mm_per_s": -0.08, "Vzz_1e21_V_per_m2": -1.08, "asymmetry": 0, "Vzz_axis": "along c"}, "Ru2": {"isomer_shift_mm_per_s": -0.46, "quadrupole_coupling_mm_per_s": -0.07, "Vzz_1e21_V_per_m2": -0.86, "asymmetry": 0, "Vzz_axis": "along c"}, "Ru3": {"isomer_shift_mm_per_s": -0.53, "quadrupole_coupling_mm_per_s": 0.17, "Vzz_1e21_V_per_m2": 2.21, "asymmetry": 0, "Vzz_axis": "along c"}}, "mean_isomer_shift_mm_per_s": -0.49}, "structure": {"cell": {"a": 2.929, "c": 14.698}, "sites": [["Ru", "1a", 0, 0, 0], ["Ru", "2g", 0, 0, 0.1974], ["Ru", "2g", 0, 0, 0.3943], ["Ge", "1d", 0.5, 0.5, 0.5], ["Si", "2h", 0.5, 0.5, 0.099], ["Si", "2h", 0.5, 0.5, 0.297]], "relaxed_in": "r²SCAN", "starting_structure": "a calculated one from the Alexandria database"}, "ground_state": {"method": "r²SCAN", "program": "dft", "energy_above_hull_meV_per_atom": 25, "magnetic_order": "none"}, "notes_on_the_results": {"notes": ["By Löwdin's projections, Ru1's d orbitals hold 7.58 electrons, and dxy + dx²−y² − (dxz + dyz)/2 − dz² is −0.01, with z along the axis of Vzz; Ru2's d orbitals hold 7.58 electrons, and dxy + dx²−y² − (dxz + dyz)/2 − dz² is 0.00, with z along the axis of Vzz; Ru3's d orbitals hold 7.57 electrons, and dxy + dx²−y² − (dxz + dyz)/2 − dz² is +0.02, with z along the axis of Vzz. These counts move charge from anions to cations, so they compare only between sites with like neighbours, and to about 0.03 electron. A positive imbalance makes Vzz more positive, but uneven p orbitals, which aren't counted, often outweigh it."]}, "run_times": {"this_property": ["r²SCAN single point with electric field gradients (10 atoms, 3,136 k-points): 15 s on 16 vCPUs (AMD EPYC).", "r²SCAN single point with electric field gradients (10 atoms, 1,350 k-points): 25 s on 4 vCPUs (AMD EPYC).", "r²SCAN single point (10 atoms, 676 k-points): 19 s on 4 vCPUs (AMD EPYC).", "Together these used 6.9 vCPU-minutes."]}}